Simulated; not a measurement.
{"formula": "La3SeS2", "space_group": "Immm", "property": "Bader charges", "method": {"name": "r²SCAN+rVV10, with Bader's analysis of the density", "program": "our DFT code", "known_error": "In our tests on over 100 crystals, our DFT code's and VASP's mean charges of an element differed by 0.01 e in the median, and by about 0.3 e at most, in perchlorates, where our DFT code's match a calculation with all the electrons."}, "notes": ["A Bader charge is not an oxidation state: in a salt it's usually smaller, and in an alloy it also counts how the atoms share the space.", "Our own script averages the atoms' charges, and gives any maximum of the density on a bond between two like atoms of a non-metal or metalloid to those atoms.", "Electrons between the atoms, as in an electride, count as an atom's unless the density has a maximum there."], "caution": "The crystal's structure or ground state is in some doubt; see the notes after the results.", "structure": {"cell": {"a": 4.19, "b": 5.943, "c": 12.615}, "sites": [["La", "2a", 0, 0, 0], ["La", "4i", 0, 0, 0.3264], ["Se", "2d", 0.5, 0, 0.5], ["S", "4j", 0.5, 0, 0.1644]], "relaxed_in": "r²SCAN+rVV10", "starting_structure": "a calculated one from the Alexandria database"}, "values": {"mean_charges_e": {"La": 1.56, "Se": -1.51, "S": -1.59}, "mean_basin_volumes_Å3": {"La": 22.9, "Se": 31.6, "S": 28.4}}, "ground_state": {"method": "r²SCAN+rVV10", "program": "our DFT code", "energy_above_hull_meV_per_atom": 11, "magnetic_order": "none"}, "notes_on_the_results": {"notes": ["The remaining notes are on the crystal's structure and ground state.", "Another structure of this formula, one from OQMD in space group P-3m1, lies 8 meV per atom below the crystal."]}, "run_times": {"this_property": ["Our DFT code, r²SCAN+rVV10 single point with Bader charges (6 atoms, 540 k-points): 21 s on 4 vCPUs (AMD EPYC)."]}}